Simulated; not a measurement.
{"title": "Solution and diffusion of O in amorphous Ta₃₆Si₁₄N₅₀", "host": "amorphous Ta₃₆Si₁₄N₅₀", "guest": "O", "method": "Plane-wave PAW DFT in VASP 6.6.1, as means over periodic cells of 100 to 120 atoms that learned potentials quenched. The learned potential PET-MAD-S 1.6 mapped the guest's sites and hops. r²SCAN chose among them, and relaxed the lowest site and the highest saddle. PBEsol and RPBE are single points on those structures, scaled to their own volumes of the host, and may themselves prefer others. The searches, relaxations and vibrations used 400 eV, the k-point (¼, ¼, ¼), Gaussian smearing of 0.15 eV and, for most elements, cheaper PAW files. The final single points used 500 eV, a shifted 2×2×2 mesh and smearing of 0.1 eV, extrapolated to none, with the files N_GW_new, O_GW_new, Si, Ta_pv. Atoms were moved without spin. r²SCAN's final run was repeated from starting moments for the glass alone, and for another structure if that or a rough test of its own gained over 0.01 eV. The lower counts, and the other methods have no spin. r²SCAN favours moments, so a few μB in a cell needn't mean that the real glass is magnetic. The potential's own forces on the glass alone were subtracted from it, and we added weak springs against the glass's rearrangements, which it puts too low. Sites and tops were ranked by DFT's single points, less the potential's estimate of their further relaxation, and it also chose the steps of DFT's relaxations. The highest saddle was converged on DFT's forces, has a negative curvature along its mode, and was relaxed to both sides. The energies of the other sites and tops are r²SCAN's single points at structures that the potential relaxed, and so are too high, and can lie over the converged saddle. The chain's neighbours and jumps are all the potential's, and its sample of places is spread evenly over the potential's ranking.", "lab_check": "This sort of case hasn't been checked against measurements. For H in metallic glasses, the same calculation mostly gave barriers that were too high, by 30 to 80%, and too low a D.", "known_errors": "Six cells with H, O or F were repeated in r²SCAN in four ways: on a 3×3×3 mesh, at 600 eV with more exact PAW files, relaxed on the final settings, and in a second program (our DFT code). The activation energy of diffusion moved by at most 0.08 eV or 6%, and the solution energy by at most 0.03 eV or 14% for H, and 0.11 eV or 3% for O and F. The search can err by more. A harder map, from another seed, changed neither energy in three cells with H. In six with O or F it left the solution energy alone, and changed the activation energy by −7 to +3%, or once by −13% through a fall of the glass's own. In three with Cl it moved the solution energy by −0.9 to +0.2 eV (up to 70%), and the activation energy by −8 to +39%. Relaxing four more sites in DFT gave a lower total energy in 2 of 12 cells with O or F, by 8 and 24% of the activation energy, perhaps through falls of the glass's own. No other guest had these tests. They came before a further search, with the guest in each host atom's place, which a cell names if it had it. Between the cells of one glass, the activation energy of diffusion has a standard deviation of about 15%. The solution energy's is 0.06 eV for H in alloys and 0.2 eV in nitrides and carbides (of a typical 0.4 eV), 0.2 to 0.3 eV for N, O and F (about 10%), 0.3 to 0.4 eV for B, C and Cl (35 to 50%), and 0.2, 0.45 and 0.7 eV for He, S and Ar (about 20%). Br's is 0.7 eV, as large as its typical value. A smaller difference between two hosts may be chance.", "the_host": {"cells": "3 periodic cells with no surface, chosen from four or five for a low energy and no strong Bragg peak, though so small a cell can be partly ordered or demixed. Learned potentials quenched them from the melt (NEP89, under 1 GPa, at about 500 K/ps; PET-MAD-S 1.6 at about 200 K/ps), with springs to keep hot anions from pairing. The learned PET-MAD-S 1.6 annealed each briefly and kept whichever of 320 or more local disturbances, swaps of unlike atoms among them, lowered it, and r²SCAN relaxed it to about zero stress, in our DFT code, which also gave its density and modulus. Such a glass can still settle further, and a deposited film can be more porous, less pure or crystalline.", "atoms_in_a_cell": {"N": 56, "Si": 16, "Ta": 40}, "density_g_cm3": 10.23, "rough_bulk_modulus_GPa": 190.0, "N_within_2.2_Å_of_a_Si_by_cell": [2.3, 2.4, 2.4]}, "definitions": "The guest is one added, neutral atom in a cell of fixed size. No atom is taken out, so a slow reaction with the film could end lower. Its solution energy is that of the lowest site found, over the glass and one atom's share of triplet O₂ gas, in the same method. The activation energy of permeation is that of the highest saddle on the lowest chain of hops found that repeats without end, in whichever direction is easiest, from the same zero, and can be negative. That of diffusion is the difference of the two. Both are for a dilute guest that has found the lowest site, with no pores, surfaces or other guests, and none of the three includes vibrations. A chain restores the glass once in each period, so any easier way that leaves it changed, as by trading places with its atoms, is missed. Sites at which the potential shows that the glass has had a fall of its own aren't used. Where DFT still finds that the glass's moves at the site or the saddle lower it without the guest, that energy counts from the lower glass. The guest's own damage can hide such a fall, and none is taken out of the total energies of the chain and the other places. Vibrations are the guest's own, harmonic, with the host held, and at the saddle the two highest count. All three can be real there, since the unstable mode also moves the host. A zero-point term is to be added to its energy. D can be off by several orders of magnitude, and by most when cold. It's the chain's mean squared jump times the quantum harmonic rate from the lowest site over the highest saddle, with no tunnelling, no other sites filled and no other saddles. Its mean over the cells is geometric. A partial volume comes from the rise in pressure and the host's rough bulk modulus, and so does the estimated change at a relaxed volume, which isn't included in any value. Neighbours are at most 15% farther than the nearest atom, or 28% once each distance is divided by the sum of the two covalent radii. atoms_near gives the x, y and z from the guest, in Å, of the atoms within 3.4 Å. Charges are Bader's.", "means_over_the_cells": {"solution_energy_eV": {"r²SCAN": -4.39, "PBEsol": -4.18, "RPBE": -3.65}, "activation_energy_of_permeation_eV": {"r²SCAN": -1.63, "PBEsol": -1.62, "RPBE": -1.08}, "activation_energy_of_diffusion_eV": {"r²SCAN": 2.72, "PBEsol": 2.56, "RPBE": 2.58}, "zero-point_terms_eV": {"r²SCAN": {"solution_energy": 0.04, "activation_energy_of_permeation": 0.02, "activation_energy_of_diffusion": -0.02}}, "log10_of_D_in_m²_per_s": {"25 °C": {"r²SCAN": -52.4, "PBEsol": -49.7, "RPBE": -50.2, "spread": 2.7}, "100 °C": {"r²SCAN": -43.2, "PBEsol": -41.1, "RPBE": -41.4, "spread": 2.2}, "400 °C": {"r²SCAN": -26.9, "PBEsol": -25.7, "RPBE": -25.9, "spread": 1.2}}, "log10_of_the_ideal_gas's_pressure_in_bar_that_half_fills_the_lowest_site": {"25 °C": {"r²SCAN": -138.2, "PBEsol": -131.1, "RPBE": -113.4, "spread": 24.8}, "100 °C": {"r²SCAN": -108.5, "PBEsol": -102.8, "RPBE": -88.7, "spread": 19.8}, "400 °C": {"r²SCAN": -56.0, "PBEsol": -52.8, "RPBE": -45.0, "spread": 11.0}}}, "methods_agree_on_the_sign_of": {"solution_energy": true, "activation_energy_of_permeation": true}, "methods'_spread_as_a_%_of_the_activation_energy_of_diffusion": 6, "by_cell": {"cell 1": {"search": "On the potential, 220 starts, 100 shakes of the lower sites and 510 rough paths gave sites at 135 places over 1 Å apart, and 81 saddles. No saddles were found to join 24 of the paths that were refined, which count by their highest points. In its further search for the lowest site, 1451 starts had the guest in a host atom's place, and that atom in a hole beside it.", "solution_energy_eV": {"r²SCAN": -4.14, "PBEsol": -3.9, "RPBE": -3.6}, "activation_energy_of_permeation_eV": {"r²SCAN": -1.87, "PBEsol": -1.59, "RPBE": -1.2}, "activation_energy_of_diffusion_eV": {"r²SCAN": 2.27, "PBEsol": 2.31, "RPBE": 2.39}, "r²SCAN": {"lowest_site": {"neighbours_Å": "Si 1.66, Ta 2.09, Ta 2.40", "charge_e": -1.48, "cell's_moment_μB": {"with_the_guest": 0.0, "glass_alone": 0.0}, "wavenumbers_per_cm": "305, 382, 695", "partial_volume_Å³": 12.7, "estimated_change_at_a_relaxed_volume_eV": -0.16, "host's_largest_move_Å": "N 2.62", "without_the_guest": "the glass relaxes to another state, at +0.94 eV on the searches' settings", "atoms_near": "Si -1.27 0.60 -0.89; Ta 0.36 -1.95 0.67; Ta -0.04 0.16 2.39; N -2.43 0.71 0.35; N 1.75 -2.03 -0.89; N -1.44 -1.55 1.97; N 0.80 2.11 1.83; N -1.29 2.19 -1.47; N -2.01 -0.31 -2.17; N -1.01 -2.77 -0.59; Si -2.84 -0.63 1.35; N 1.25 -1.60 2.53; Ta 2.31 2.33 0.27"}, "highest_saddle": {"neighbours_Å": "Si 1.67, Ta 2.02, Ta 2.08", "charge_e": -1.46, "cell's_moment_μB": {"with_the_guest": 0.0, "glass_alone": 0.0}, "wavenumbers_per_cm": "233, 621, 705", "partial_volume_Å³": 8.5, "estimated_change_at_a_relaxed_volume_eV": -0.09, "host's_largest_move_Å": "Si 1.07", "without_the_guest": "the glass relaxes to another state, at +0.18 eV on the searches' settings", "atoms_near": "Si -1.34 -0.34 0.94; Ta -0.22 -0.89 -1.80; Ta 2.00 0.47 0.32; N 0.14 2.16 1.00; N -0.59 -2.40 -0.34; N 1.77 -1.40 -1.24; Ta -1.55 2.09 -0.17; N -0.42 1.57 -2.06; Ta -1.11 1.31 2.70; Ta 0.96 -0.66 3.11; N 2.37 1.42 -1.93; N 2.37 0.62 2.32"}, "total_energies_over_the_lowest_site's_on_the_searches'_settings_eV": {"an_even_sample_of_the_places": [["1 Si, 1 Ta", 0.79], ["4 Ta", 1.46], ["1 Si, 1 Ta", 1.56], ["1 Si, 3 Ta", 1.64], ["3 Ta", 2.18], ["4 Ta", 2.32], ["1 Si, 3 Ta", 2.91], ["1 N, 2 Ta", 4.42], ["1 N, 2 Ta", 5.02], ["1 N, 2 Ta", 5.69]], "one_period_of_the_chain": [{"from": "1 Si, 3 Ta", "site_eV": 2.21, "jump_Å": 2.1, "through": "1 Si, 3 Ta", "converged_saddle_eV": 2.42}, {"from": "1 Si, 2 Ta", "site_eV": 2.03, "jump_Å": 0.7, "saddle": "none on the potential"}, {"from": "1 Si, 3 Ta", "site_eV": 1.29, "jump_Å": 0.9, "through": "1 Si, 3 Ta", "top_eV": 1.65}, {"from": "3 Ta", "site_eV": 1.61, "jump_Å": 1.4, "through": "2 Ta", "top_eV": 1.72}, {"from": "1 Si, 2 Ta", "site_eV": 0.49, "jump_Å": 1.1, "through": "1 Si, 3 Ta", "top_eV": 1.12}, {"from": "1 Si, 2 Ta", "site_eV": 0.65, "jump_Å": 1.7, "through": "1 Si, 2 Ta", "top_eV": 1.48}, {"from": "1 Si, 3 Ta", "site_eV": 1.09, "jump_Å": 2.1, "through": "1 Si, 1 Ta", "top_eV": 1.55}, {"from": "1 Si, 1 Ta", "site_eV": 1.28, "jump_Å": 1.9, "through": "2 Si, 3 Ta", "rough_path's_top_eV": 2.07}, {"from": "1 Si, 2 Ta", "site_eV": 1.5, "jump_Å": 2.4, "through": "1 Si, 1 Ta", "top_eV": 2.3}, {"from": "1 Si, 3 Ta", "site_eV": 1.83, "jump_Å": 0.1, "through": "1 Si, 3 Ta", "top_eV": 2.06}, {"from": "1 Si, 3 Ta", "site_eV": 1.61, "jump_Å": 1.0, "through": "2 Si, 3 Ta", "top_eV": 2.0}, {"from": "2 Si, 3 Ta", "site_eV": 1.93, "jump_Å": 2.3, "through": "1 Si, 4 Ta", "converged_saddle_eV": 2.38}]}}}, "cell 2": {"search": "On the potential, 220 starts, 100 shakes of the lower sites and 438 rough paths gave sites at 137 places over 1 Å apart, and 50 saddles. No saddles were found to join 19 of the paths that were refined, which count by their highest points. Of its 214 minima, 3 weren't used, as the glass there had made a move that, on the potential, also lowers it without the guest. In its further search for the lowest site, 1438 starts had the guest in a host atom's place, and that atom in a hole beside it.", "solution_energy_eV": {"r²SCAN": -4.46, "PBEsol": -4.17, "RPBE": -3.63}, "no_activation_energy": "Part of the lowest chain runs through a lower state of the glass. Counted from that state, one of its hops is about 0.3 eV (roughly a fifth of the barrier) over the highest saddle, so no value is given.", "r²SCAN": {"lowest_site": {"neighbours_Å": "Ta 2.09, Ta 2.23, Ta 2.26, Ta 2.42", "charge_e": -1.32, "cell's_moment_μB": {"with_the_guest": 0.0, "glass_alone": 0.0}, "wavenumbers_per_cm": "342, 348, 500", "partial_volume_Å³": 1.4, "estimated_change_at_a_relaxed_volume_eV": -0.01, "host's_largest_move_Å": "N 2.59", "without_the_guest": "the glass relaxes to another state, at +1.04 eV on the searches' settings", "atoms_near": "Ta -0.70 1.95 -0.32; Ta 1.67 -0.72 1.29; Ta -1.29 -1.51 1.09; Ta 1.03 -0.26 -2.17; N -0.02 -0.34 2.64; N 2.53 -0.80 -0.58; N -2.06 -1.52 -0.94; N 0.98 1.93 -1.69; N -1.03 0.62 -2.49; Si -2.36 0.10 -1.52; N 0.57 -2.64 0.88; N -2.62 1.40 -0.34; N -0.21 2.88 1.26; N -2.54 -0.31 1.94; N 0.11 -2.03 -2.52; N 2.56 1.14 1.62"}, "total_energies_over_the_lowest_site's_on_the_searches'_settings_eV": {"an_even_sample_of_the_places": [["1 Si, 2 Ta", 1.44], ["4 Ta", 1.85], ["1 N, 4 Ta", 2.35], ["4 Ta", 3.3], ["1 N, 3 Ta", 2.66], ["1 Si, 4 Ta", 3.39], ["1 N, 3 Ta", 4.54], ["1 Si, 3 Ta", 4.57], ["1 N, 3 Ta", 5.95], ["1 N, 3 Ta", 6.69]]}}}, "cell 3": {"search": "On the potential, 220 starts, 100 shakes of the lower sites and 283 rough paths gave sites at 123 places over 1 Å apart, and 32 saddles. No saddles were found to join 7 of the paths that were refined, which count by their highest points. In its further search for the lowest site, 1439 starts had the guest in a host atom's place, and that atom in a hole beside it.", "solution_energy_eV": {"r²SCAN": -4.56, "PBEsol": -4.46, "RPBE": -3.74}, "activation_energy_of_permeation_eV": {"r²SCAN": -1.39, "PBEsol": -1.65, "RPBE": -0.96}, "activation_energy_of_diffusion_eV": {"r²SCAN": 3.17, "PBEsol": 2.81, "RPBE": 2.77}, "r²SCAN": {"lowest_site": {"neighbours_Å": "Si 1.66, Ta 1.99, Ta 2.14", "charge_e": -1.41, "cell's_moment_μB": {"with_the_guest": 0.0, "glass_alone": 0.0}, "wavenumbers_per_cm": "402, 496, 820", "partial_volume_Å³": -0.7, "estimated_change_at_a_relaxed_volume_eV": 0.0, "host's_largest_move_Å": "N 0.85", "without_the_guest": "the glass relaxes to another state, at +0.03 eV on the searches' settings", "atoms_near": "Si 1.18 1.06 0.48; Ta -0.36 -1.56 -1.17; Ta -1.60 1.32 -0.52; N 0.01 2.18 1.09; N 1.43 -0.99 -1.81; N -1.63 -1.78 0.69; N -0.11 1.50 -2.12; N 1.96 0.40 1.88; N 2.30 1.43 -0.80; N -2.31 0.79 1.42; N 1.14 -2.41 1.74; Si -0.56 -2.71 1.60; Si -2.99 -1.12 -0.26; Si 2.43 -1.24 1.72"}, "highest_saddle": {"neighbours_Å": "Si 1.80, Si 1.86, Ta 2.11, Ta 2.17", "charge_e": -1.63, "cell's_moment_μB": {"with_the_guest": 0.0, "glass_alone": 0.0}, "wavenumbers_per_cm": "323, 524, 537", "partial_volume_Å³": 4.7, "estimated_change_at_a_relaxed_volume_eV": -0.02, "host's_largest_move_Å": "Ta 0.54", "without_the_guest": "the glass relaxes back", "atoms_near": "Si 1.65 0.29 -0.66; Si -0.63 1.33 -1.14; Ta 0.52 1.27 1.60; Ta 0.70 -1.96 0.60; N -0.56 2.34 0.28; N -2.09 0.43 -1.40; Si -2.27 -1.16 -0.68; N -0.86 -2.23 -1.18; N -1.27 0.48 2.41; Ta -2.14 -1.24 2.14; N -1.08 -2.92 1.27"}, "total_energies_over_the_lowest_site's_on_the_searches'_settings_eV": {"an_even_sample_of_the_places": [["1 Si, 2 Ta", 1.41], ["1 Si, 4 Ta", 2.06], ["1 Si, 3 Ta", 1.78], ["3 N, 4 Ta", 2.46], ["3 Ta", 3.24], ["3 Ta", 3.49], ["1 N, 1 Si, 1 Ta", 4.63], ["1 N, 1 Si, 1 Ta", 4.91], ["1 N, 3 Ta", 5.33], ["1 N, 2 Ta", 6.1]], "one_period_of_the_chain": [{"from": "1 N, 3 Ta", "site_eV": 1.97, "jump_Å": 2.2, "through": "2 Si, 2 Ta", "converged_saddle_eV": 3.14}, {"from": "2 Si, 2 Ta", "site_eV": 2.3, "jump_Å": 0.1, "through": "2 Si, 2 Ta", "top_eV": 2.29}, {"from": "2 Si, 2 Ta", "site_eV": 2.2, "jump_Å": 0.8, "through": "2 Si, 3 Ta", "top_eV": 2.26}, {"from": "2 Si, 1 Ta", "site_eV": 2.07, "jump_Å": 1.6, "through": "1 Si, 2 Ta", "converged_saddle_eV": 3.12}, {"from": "1 Si, 3 Ta", "site_eV": 2.65, "jump_Å": 1.8, "through": "3 Ta", "top_eV": 3.34}, {"from": "1 Si, 3 Ta", "site_eV": 1.99, "jump_Å": 0.7, "through": "1 Si, 3 Ta", "top_eV": 2.18}, {"from": "1 Si, 3 Ta", "site_eV": 1.93, "jump_Å": 2.2, "through": "1 Si, 2 Ta", "top_eV": 3.09}, {"from": "1 Si, 2 Ta", "site_eV": 1.41, "jump_Å": 0.6, "through": "2 Si, 2 Ta", "top_eV": 1.57}, {"from": "1 Si, 2 Ta", "site_eV": 1.37, "jump_Å": 0.9, "through": "1 Si, 2 Ta", "top_eV": 1.7}, {"from": "1 Si, 2 Ta", "site_eV": 1.73, "jump_Å": 1.4, "through": "1 Si, 2 Ta", "top_eV": 1.93}, {"from": "1 Si, 3 Ta", "site_eV": 1.31, "jump_Å": 1.8, "through": "1 Si, 3 Ta", "top_eV": 2.48}, {"from": "4 Ta", "site_eV": 1.33, "jump_Å": 1.6, "through": "1 Si, 2 Ta", "top_eV": 2.7}, {"from": "1 Si, 2 Ta", "site_eV": 2.74, "jump_Å": 2.1, "through": "1 Si, 1 Ta", "top_eV": 2.98}, {"from": "2 Si, 1 Ta", "site_eV": 1.02, "jump_Å": 2.4, "through": "2 Si, 1 Ta", "top_eV": 2.59}, {"from": "1 Si, 2 Ta", "site_eV": 1.84, "jump_Å": 2.6, "through": "1 Si, 4 Ta", "top_eV": 3.32}, {"from": "4 Ta", "site_eV": 1.63, "jump_Å": 2.4, "through": "1 Si, 2 Ta", "top_eV": 2.54}, {"from": "1 Si, 3 Ta", "site_eV": 2.27, "jump_Å": 1.8, "through": "1 Si, 3 Ta", "top_eV": 2.96}, {"from": "1 N, 4 Ta", "site_eV": 1.95, "jump_Å": 1.0, "through": "1 N, 3 Ta", "top_eV": 2.0}]}}}}, "doubts": ["Some of these results are doubtful; see the notes after them."], "notes_on_the_results": {"doubts": ["In cell 1, at the lowest site one of the host's N atoms has moved 2.6 Å, to another place. The search can miss lower sites of that sort, and the way to this one wasn't calculated.", "In cell 1, DFT didn't join one of the chain's converged saddles to both sites of its hop, so that hop may have a higher one.", "In cell 1, a site of the chain moved over 1 Å from all its sites when DFT relaxed it, so the chain may not join there as it does on the potential.", "In cell 2, the guest at another site set off a fall of the glass's own, of 0.91 eV in r²SCAN on the searches' settings, so this cell isn't fully settled. Counted from that lower glass, the site was less deep.", "In cell 2, at the lowest site one of the host's N atoms has moved 2.6 Å, to another place. The search can miss lower sites of that sort, and the way to this one wasn't calculated.", "The mean activation energies are over only 2 of the 3 cells."]}, "run_times": ["r²SCAN relaxation of the glass alone, in VASP, 3 runs (112 atoms): 391 to 497 s each on 16 vCPUs (AMD EPYC).", "a map of the guest's sites and hops on the learned potential PET-MAD-S 1.6, 3 runs (113 atoms): 3,520 to 5,186 s each on 32 vCPUs (AMD EPYC, Intel Xeon).", "r²SCAN single points, relaxations and vibrations at the guest's sites, in VASP, 12 runs (113 atoms): 267 to 3,720 s each on 32 vCPUs (AMD EPYC, Intel Xeon).", "final r²SCAN single point without spin, in VASP, 13 runs (112 to 113 atoms): 534 to 1,089 s each on 32 vCPUs (AMD EPYC, Intel Xeon).", "final r²SCAN single point with spin, in VASP, 3 runs (112 atoms): 1,306 to 1,982 s each on 32 vCPUs (AMD EPYC, Intel Xeon).", "r²SCAN single points with and without spin, in VASP, 10 runs (112 to 113 atoms): 416 to 671 s each on 16 vCPUs (AMD EPYC, Intel Xeon).", "final PBEsol single point without spin, in VASP, 13 runs (112 to 113 atoms): 268 to 422 s each on 32 vCPUs (AMD EPYC, Intel Xeon).", "final RPBE single point without spin, in VASP, 13 runs (112 to 113 atoms): 288 to 535 s each on 32 vCPUs (AMD EPYC, Intel Xeon).", "r²SCAN relaxation of the glass with its guest taken out, in VASP, 28 runs (112 atoms): 380 to 1,491 s each on 16 vCPUs (AMD EPYC, Intel Xeon).", "r²SCAN single points, saddles and vibrations along the guest's chains of hops, in VASP, 3 runs (113 atoms): 11,983 to 20,253 s each on 32 vCPUs (AMD EPYC).", "the guest in the host's atoms' places, on the learned potential PET-MAD-S 1.6, 3 runs (113 atoms): 1,979 to 4,043 s each on 32 vCPUs (AMD EPYC, Intel Xeon).", "r²SCAN single points of the guest's gas or crystal, in VASP (2 atoms): 526 s on 16 vCPUs (AMD EPYC).", "PBEsol single points of the guest's gas or crystal, in VASP (2 atoms): 488 s on 16 vCPUs (AMD EPYC).", "RPBE single points of the guest's gas or crystal, in VASP (2 atoms): 416 s on 16 vCPUs (AMD EPYC)."]}